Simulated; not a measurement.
{"material": "amorphous SiO₂/largely crystalline HfO₂ with an oxide layer of 75% Mg and 25% Pr", "family": "dipole layers between amorphous silica and largely crystalline hafnia", "design": {"dopant": "Mg", "codopant": "Pr", "share": 25}, "added_cations_1e14_per_cm2": {"Mg": 5.44, "Pr": 1.81}, "method": "Learned potentials made this structure. NEP89 quenched the two films, and PET-MAD relaxed them, and then, with every mass set to 25 u, melted the middle of the stack at 5000 K, held it at 3200 K for 4.5 ps, cooled it to 1400 K in 9 ps and then to 100 K, and relaxed it. r²SCAN in our DFT code at 500 eV (PAW, Γ point, dipole correction) then relaxed it for up to 12 steps, towards 0.12 eV/Å. Atoms tagged 0 stayed where the potentials put them, and those tagged 2 moved as one body. The undoped stacks' and crystalline oxides' values were calculated beforehand in our DFT code, with the same PAW files. A threshold shift is the vacuum step of a blank, which is the same stack with a layer of HfO₂, less this stack's. The learned potential is poor for open 4f shells, so it melted La in place of Pr, and only the DFT relaxation tells the two apart. There Pr is trivalent, with its 4f electrons held in the core, so their levels are left out of the gap.", "check_against_measurements": "This method missed its check: for six elements, differences between mean shifts were 0.32 V off, where 0.25 was allowed and predicting no change gives 0.44. That supports a large change's direction, and not its size. The other quantities are unchecked. No measured shift was compared for Pr.", "limits": "There is no silicon channel, gate metal or fixed charge, and the layer was put at the interface by hand. The potentials have no explicit long-range electrostatics. PET-MAD's energies favour large dipoles more than r²SCAN's do, so it probably exaggerates differences between layers. The slab's free faces can set its gap. The melt's height is fixed by an assumed volume for each oxide, which the added thickness mostly repeats.", "note": "This is one small glass. Its step scatters from glass to glass by 0.6 to 1.2 V, depending on the layer, so only the mean of many is a prediction. A state's shares are as our DFT code divides it among the atoms, and another division would give other shares.", "caution": "Some of these results are doubtful; see the notes after them.", "zero_of_the_shifts": "The blank only adds HfO₂ to HfO₂, which should shift nothing, yet its vacuum step lies 0.26 ± 0.05 V from that of the stack with no layer, for an unknown cause. So the zero of these shifts is unsure by about that much, and those from the blank were mostly more negative than the measured ones.", "threshold_shift_of_all_cells_V": {"mean": -0.412, "standard_error": 0.072, "cells": 128, "mean_from_the_stack_with_no_layer": -0.147}, "r2SCAN": {"vacuum_step_hafnia_less_silica_eV": -1.155, "slab_gap_eV": 4.508, "highest_filled_state_shares": {"Si": 0.02, "O": 0.95, "Hf": 0.02, "Mg": 0.01, "Pr": 0.0}, "lowest_empty_state_shares": {"Si": 0.0, "O": 0.42, "Hf": 0.57, "Mg": 0.0, "Pr": 0.0}, "threshold_shift_V": -0.987, "largest_force_left_eV_per_angstrom": 0.054, "dopants": {"Mg": {"effective_coordination_number": 4.28, "oxygen_bond_angstrom": 2.008, "share_of_its_oxygens_on_Si": 0.83, "share_of_its_oxygens_on_Hf": 0.42}, "Pr": {"effective_coordination_number": 5.13, "oxygen_bond_angstrom": 2.411, "share_of_its_oxygens_on_Si": 0.73, "share_of_its_oxygens_on_Hf": 0.45}}, "Si_O_Si_bridges": 38, "oxygens_on_one_Si": 20, "O_O_bonds": 0}, "structure_from_the_learned_potentials": {"cell_angstrom": [10.5, 10.5, 28.0], "elements": "Si Si O O O Si O Si Si O O Si O O Si O O O O O O Si O O Si Si Si Si O O O Si O O O O Si O Si O O O O O Si O O O Si O O Si O Si O O Si O O O Si O Si O O O O O Si O Si O Hf O Hf O O O O O O O O O Hf Hf Hf Hf O O O O O O O Hf Hf Hf O O O O O Hf Hf O O O O Hf O Hf O O O Hf O Hf Hf O Hf O O Hf O O O O Hf Hf Hf O Hf O O O O O Hf O Hf O O O Mg O O O O Mg O O O O Pr O Mg Mg Mg Pr Mg", "tags": "11010011101110000100101101000010011000100000001101111100010111110011101111111111112121212122211211222122222122221212212212121221212111212111122211111111111111111", "positions_angstrom": [[4.587, 8.111, 12.325], [5.581, 7.462, 9.461], [6.332, 1.3, 5.113], [5.658, 5.323, 15.171], [5.314, 8.679, 8.32], [4.929, 1.329, 5.967], [3.622, 1.805, 12.073], [7.491, 2.781, 9.944], [1.639, 9.004, 16.256], [9.841, 3.925, 6.84], [5.936, 2.924, 10.058], [0.352, 0.037, 11.904], [10.042, 5.205, 10.278], [1.359, 10.039, 5.36], [8.41, 9.022, 7.307], [3.289, 8.158, 5.54], [5.456, 6.79, 6.336], [3.185, 7.371, 12.315], [3.045, 9.826, 7.553], [9.927, 9.384, 6.878], [4.388, 6.398, 9.879], [8.284, 3.799, 7.302], [2.074, 5.075, 9.788], [9.327, 5.544, 18.759], [10.483, 0.13, 6.005], [8.667, 8.616, 12.282], [7.74, 1.018, 5.887], [6.879, 6.454, 7.031], [4.402, 2.863, 6.047], [0.426, 1.409, 6.875], [0.967, 3.456, 11.51], [3.821, 6.833, 6.319], [3.861, 0.31, 5.276], [8.554, 2.632, 14.202], [8.736, 5.367, 16.023], [8.003, 7.577, 6.702], [0.567, 2.962, 7.266], [3.082, 6.84, 7.797], [0.733, 4.102, 10.057], [7.867, 2.301, 6.874], [8.279, 9.181, 8.899], [9.19, 0.723, 5.134], [6.716, 6.516, 8.65], [3.444, 5.372, 5.692], [4.472, 10.071, 8.326], [1.948, 3.514, 6.692], [7.885, 8.568, 13.67], [4.245, 0.028, 9.812], [2.856, 9.693, 5.922], [7.977, 1.264, 9.471], [6.858, 1.08, 13.42], [3.298, 5.713, 8.937], [5.674, 8.015, 11.048], [7.443, 2.537, 12.992], [8.104, 3.951, 8.894], [0.556, 2.949, 8.884], [3.469, 4.04, 6.642], [1.944, 10.133, 12.0], [7.447, 10.14, 6.669], [0.065, 1.134, 13.022], [5.449, 3.785, 14.718], [4.455, 9.764, 12.652], [9.844, 5.863, 11.77], [8.726, 7.093, 11.699], [3.98, 4.497, 8.147], [5.157, 0.792, 7.5], [0.74, 6.372, 12.385], [10.187, 0.19, 10.415], [3.214, 0.431, 12.755], [7.414, 4.981, 6.606], [8.618, 10.382, 9.976], [7.973, 9.743, 11.337], [7.691, 6.763, 18.758], [1.223, 3.624, 14.438], [7.964, 1.73, 18.787], [2.44, 2.482, 19.282], [9.309, 0.118, 15.746], [3.122, 8.422, 16.248], [10.243, 9.062, 12.39], [5.309, 7.664, 13.764], [2.586, 5.834, 14.814], [7.436, 0.2, 17.628], [2.535, 9.613, 22.878], [9.548, 8.054, 19.209], [2.532, 2.929, 21.353], [2.276, 4.097, 16.082], [6.032, 8.178, 21.358], [9.372, 9.433, 17.411], [4.283, 6.775, 20.873], [3.469, 2.549, 16.91], [9.534, 9.609, 22.883], [7.782, 9.297, 21.066], [2.532, 1.553, 22.825], [3.881, 3.506, 14.511], [7.825, 8.168, 17.208], [4.285, 0.264, 22.45], [5.905, 9.356, 17.377], [9.647, 4.208, 17.277], [2.533, 6.803, 22.828], [0.783, 9.296, 21.063], [0.786, 6.776, 20.872], [6.016, 8.173, 19.244], [0.783, 4.046, 21.06], [6.033, 2.93, 21.353], [7.784, 0.262, 22.451], [2.531, 4.362, 22.879], [7.781, 6.777, 20.872], [5.948, 10.32, 15.559], [4.282, 1.526, 20.869], [7.783, 5.513, 22.452], [0.785, 1.525, 20.867], [9.533, 2.929, 21.352], [6.161, 5.539, 18.835], [6.034, 4.358, 22.882], [6.111, 2.562, 19.164], [4.283, 5.513, 22.454], [7.784, 1.525, 20.868], [7.638, 1.274, 15.538], [0.784, 5.512, 22.451], [9.534, 6.8, 22.826], [0.793, 1.553, 18.507], [4.283, 4.047, 21.065], [3.671, 5.517, 17.154], [9.533, 8.179, 21.357], [0.661, 2.75, 16.942], [4.286, 9.299, 21.062], [9.533, 1.549, 22.821], [0.509, 8.101, 17.104], [2.534, 8.179, 21.356], [4.271, 1.931, 18.635], [0.784, 0.264, 22.449], [0.99, 5.237, 17.375], [4.147, 6.808, 15.475], [9.661, 0.347, 18.794], [6.032, 9.607, 22.887], [2.541, 7.452, 19.146], [9.534, 4.36, 22.88], [9.672, 2.852, 19.174], [4.477, 6.589, 18.653], [8.271, 2.623, 17.004], [0.682, 6.77, 18.694], [6.034, 1.547, 22.82], [7.784, 4.047, 21.063], [6.03, 6.798, 22.828], [1.453, 8.083, 13.023], [5.327, 7.479, 16.984], [1.306, 10.481, 17.012], [9.188, 4.868, 12.859], [5.948, 2.55, 15.637], [6.24, 9.706, 13.713], [8.094, 2.772, 11.519], [6.34, 3.739, 13.309], [4.526, 0.11, 18.066], [2.853, 0.647, 14.324], [7.719, 6.123, 14.24], [1.103, 9.09, 14.741], [0.727, 0.59, 14.854], [10.263, 3.135, 13.168], [4.565, 1.739, 10.437], [2.569, 4.72, 12.737], [4.228, 1.448, 15.447]]}, "structure_after_r2SCAN": {"cell_angstrom": [10.5, 10.5, 28.0], "elements": "Si Si O O O Si O Si Si O O Si O O Si O O O O O O Si O O Si Si Si Si O O O Si O O O O Si O Si O O O O O Si O O O Si O O Si O Si O O Si O O O Si O Si O O O O O Si O Si O Hf O Hf O O O O O O O O O Hf Hf Hf Hf O O O O O O O Hf Hf Hf O O O O O Hf Hf O O O O Hf O Hf O O O Hf O Hf Hf O Hf O O Hf O O O O Hf Hf Hf O Hf O O O O O Hf O Hf O O O Mg O O O O Mg O O O O Pr O Mg Mg Mg Pr Mg", "tags": "11010011101110000100101101000010011000100000001101111100010111110011101111111111112121212122211211222122222122221212212212121221212111212111122211111111111111111", "positions_angstrom": [[4.796, 8.251, 12.245], [5.614, 7.472, 9.435], [6.332, 1.3, 5.113], [5.962, 5.425, 14.87], [5.314, 8.679, 8.32], [4.929, 1.329, 5.967], [3.687, 1.968, 11.876], [7.581, 2.789, 9.936], [1.998, 9.111, 15.961], [9.841, 3.925, 6.84], [6.044, 2.962, 10.152], [0.517, 0.115, 11.733], [10.059, 5.192, 10.291], [1.359, 10.039, 5.36], [8.41, 9.022, 7.307], [3.289, 8.158, 5.54], [5.456, 6.79, 6.336], [3.434, 7.452, 12.34], [3.045, 9.826, 7.553], [9.927, 9.384, 6.878], [4.411, 6.419, 9.878], [8.284, 3.799, 7.302], [2.096, 5.091, 9.761], [9.887, 5.557, 18.754], [10.483, 0.13, 6.005], [8.896, 8.675, 12.22], [7.74, 1.018, 5.887], [6.879, 6.454, 7.031], [4.402, 2.863, 6.047], [0.426, 1.409, 6.875], [1.071, 3.474, 11.458], [3.821, 6.833, 6.319], [3.861, 0.31, 5.276], [8.771, 2.764, 14.048], [8.753, 5.622, 16.477], [8.003, 7.577, 6.702], [0.567, 2.962, 7.266], [3.082, 6.84, 7.797], [0.757, 4.115, 10.034], [7.867, 2.301, 6.874], [8.279, 9.181, 8.899], [9.19, 0.723, 5.134], [6.716, 6.516, 8.65], [3.444, 5.372, 5.692], [4.472, 10.071, 8.326], [1.948, 3.514, 6.692], [8.22, 8.665, 13.667], [4.253, 0.057, 9.798], [2.856, 9.693, 5.922], [7.975, 1.256, 9.442], [7.156, 1.143, 13.248], [3.322, 5.732, 8.935], [5.816, 8.073, 10.952], [7.675, 2.622, 12.832], [8.104, 3.951, 8.894], [0.556, 2.949, 8.884], [3.469, 4.04, 6.642], [2.12, 10.242, 11.794], [7.447, 10.14, 6.669], [0.232, 1.206, 12.851], [5.73, 3.87, 14.476], [4.646, 9.909, 12.495], [9.989, 5.944, 11.755], [8.894, 7.177, 11.612], [3.98, 4.497, 8.147], [5.157, 0.792, 7.5], [0.954, 6.427, 12.204], [10.26, 0.233, 10.276], [3.378, 0.554, 12.547], [7.414, 4.981, 6.606], [8.674, 10.401, 9.936], [8.097, 9.784, 11.34], [8.184, 6.692, 18.308], [1.477, 3.638, 14.257], [8.374, 1.744, 18.495], [2.874, 2.548, 18.98], [9.663, 0.258, 15.505], [3.48, 8.538, 15.908], [10.462, 9.121, 12.22], [5.633, 7.859, 13.621], [2.838, 5.859, 14.598], [7.801, 0.225, 17.365], [2.982, 9.652, 22.552], [9.936, 8.102, 18.843], [2.98, 2.967, 21.027], [2.62, 4.117, 15.856], [6.479, 8.216, 21.032], [9.734, 9.491, 17.104], [4.73, 6.813, 20.546], [3.819, 2.535, 16.637], [9.981, 9.648, 22.557], [8.23, 9.335, 20.74], [2.979, 1.591, 22.499], [4.158, 3.608, 14.293], [8.197, 8.233, 16.792], [4.732, 0.302, 22.124], [6.265, 9.375, 17.119], [10.044, 4.254, 17.237], [2.98, 6.842, 22.502], [1.23, 9.335, 20.736], [1.233, 6.814, 20.545], [6.47, 8.191, 18.898], [1.23, 4.085, 20.734], [6.48, 2.968, 21.027], [8.231, 0.301, 22.125], [2.978, 4.4, 22.553], [8.229, 6.815, 20.546], [6.224, 10.445, 15.343], [4.729, 1.564, 20.543], [8.231, 5.551, 22.125], [1.233, 1.563, 20.541], [9.98, 2.967, 21.026], [6.583, 5.568, 18.548], [6.482, 4.396, 22.556], [6.537, 2.594, 18.854], [4.73, 5.551, 22.127], [8.232, 1.563, 20.542], [7.943, 1.356, 15.335], [1.231, 5.551, 22.124], [9.981, 6.838, 22.499], [1.244, 1.563, 18.229], [4.731, 4.085, 20.738], [4.013, 5.554, 16.886], [9.98, 8.217, 21.031], [1.04, 2.813, 16.729], [4.734, 9.338, 20.735], [9.98, 1.587, 22.495], [0.901, 8.179, 16.797], [2.982, 8.218, 21.029], [4.7, 1.967, 18.339], [1.231, 0.302, 22.123], [1.307, 5.328, 17.054], [4.395, 6.878, 15.175], [10.068, 0.401, 18.484], [6.48, 9.645, 22.561], [2.976, 7.532, 18.834], [9.981, 4.398, 22.554], [10.092, 2.885, 18.89], [4.926, 6.609, 18.348], [8.651, 2.711, 16.764], [1.113, 6.855, 18.396], [6.482, 1.586, 22.494], [8.231, 4.085, 20.737], [6.478, 6.837, 22.502], [1.661, 8.137, 12.834], [5.672, 7.517, 16.642], [1.722, 10.564, 16.754], [9.384, 5.078, 12.985], [6.258, 2.667, 15.424], [6.531, 9.8, 13.514], [8.38, 2.856, 11.393], [6.524, 3.757, 13.044], [4.905, 0.123, 17.856], [3.084, 0.777, 14.124], [8.027, 6.395, 14.438], [1.378, 9.213, 14.487], [1.031, 0.742, 14.642], [10.446, 3.216, 13.08], [4.621, 1.818, 10.243], [2.77, 4.679, 12.558], [4.584, 1.433, 15.196]]}, "notes_on_the_results": {"known_limit": "Where our DFT code holds a lanthanide's 4f shell in the core, it uses pslibrary's PAW files with an added f projector. That projector was set by agreement with VASP, so a repeat in VASP isn't wholly independent. "}, "run_times": ["melt and quench of 2 cells with the learned potential PET-MAD, 64 runs (161 atoms): 2,188 to 4,863 s each on 4 vCPUs (AMD EPYC, Intel Xeon).", "r²SCAN relaxation in our DFT code, 128 runs (161 atoms): 121 to 919 s each on 16 vCPUs (AMD EPYC, Intel Xeon).", "HSE06 single point in our DFT code, 4 runs (161 atoms): 596 to 662 s each on 16 vCPUs (AMD EPYC)."]}